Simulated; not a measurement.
{"formula": "RbNiNpS3", "space_group": "P2_1/m", "property": "Bader charges", "method": {"name": "r²SCAN+rVV10, with Bader's analysis of the density", "program": "our DFT code", "known_error": "In our tests on over 100 crystals, our DFT code's and VASP's mean charges of an element differed by 0.01 e in the median, and by about 0.3 e at most, in perchlorates, where our DFT code's match a calculation with all the electrons."}, "notes": ["Sites are numbered by element in the order of the structure's list, and are given only where an element's atoms differ by 0.05 e or more.", "A Bader charge is not an oxidation state: in a salt it's usually smaller, and in an alloy it also counts how the atoms share the space.", "Our own script averages the atoms' charges, and gives any maximum of the density on a bond between two like atoms of a non-metal or metalloid to those atoms.", "Electrons between the atoms, as in an electride, count as an atom's unless the density has a maximum there.", "The values leave out spin–orbit coupling.", "The remaining notes are on the crystal's structure and ground state.", "A partly filled 5f shell has several states in r²SCAN, and a calculation can end in one that is up to 0.1 eV per atom above the lowest, with another gap and another ranking of the magnetic orders.", "The ground state's moments on neptunium are the spins alone, without the orbital moments that spin–orbit coupling brings. The real moments on neptunium, and their order, may be quite different, or they may vanish.", "r²SCAN puts the filled 5f levels of neptunium too high and the empty ones too low, which can close a gap.", "Without a U, r²SCAN+rVV10 can turn an insulating sulfide or selenide with moments into a metal, as r²SCAN did GaV₄S₈ in our tests, though most such metals had no gap in HSE06 either.", "r²SCAN+rVV10 can give a metal moments that are too large, or that the real one lacks, and can choose the wrong order."], "caution": "The crystal's structure or ground state is in some doubt; see the notes after the results.", "structure": {"cell": {"a": 8.98, "b": 3.977, "c": 9.088, "beta": 108.3}, "sites": [["Rb", "2e", 0.1992, 0.25, 0.241], ["Ni", "2e", 0.0782, 0.25, 0.5909], ["Np", "2e", 0.677, 0.25, 0.1599], ["S", "2e", 0.1228, 0.25, 0.852], ["S", "2e", 0.5389, 0.25, 0.8434], ["S", "2e", 0.8187, 0.25, 0.4635]], "relaxed_in": "r²SCAN+rVV10", "starting_structure": "a calculated one from the Alexandria database"}, "values": {"mean_charges_e": {"Rb": 0.82, "Ni": 0.53, "Np": 1.95, "S": -1.1}, "charges_of_unlike_sites_e": {"S1": -1.12, "S2": -1.21, "S3": -0.98}, "mean_basin_volumes_Å3": {"Rb": 27.0, "Ni": 12.6, "Np": 19.4, "S": 29.8}}, "ground_state": {"method": "r²SCAN+rVV10", "program": "our DFT code", "energy_above_hull_meV_per_atom": 12, "magnetic_order": "antiferromagnetic", "kind_of_order_is_decided_in_this_method": false}, "notes_on_the_results": {"notes": ["The basins leave out 4% of the cell, where the density is under 0.001 electrons per bohr³.", "The remaining notes are on the crystal's structure and ground state.", "The magnetic order is undecided, since the lowest states are too close to rank with confidence.", "Spin–orbit coupling takes the ground state's density of states at the Fermi level from 0.23 to 0.28 per eV per atom."]}, "run_times": {"this_property": ["Our DFT code, r²SCAN+rVV10 single point with Bader charges (24 atoms, 160 k-points, spin-polarised): 4.0 min on 16 vCPUs (Intel Xeon)."]}}